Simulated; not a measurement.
{"formula": "Ca(OH)2", "space_group": "P-3m1", "property": "the elastic constants, and the bulk, shear and Young's moduli, in HSE06+D3", "method": {"name": "small strains in HSE06, starting from the crystal as relaxed in HSE06+D3", "program": "dft", "run_in": "HSE06+D3", "as_run": ["The DFT code strained the relaxed crystal in HSE06+D3. Its stresses are corrected for a coarse k-mesh by runs of r²SCAN+rVV10."], "by_quantity": ["bulk modulus: HSE06+D3, Hill's mean"], "in_general": "The crystal is relaxed in HSE06, with D3 dispersion if its ground state is in HSE06+D3 or has layers, chains or molecules, and strained slightly along each independent direction, in its magnetic order. Each cell's atoms are relaxed on a coarse k-mesh, and r²SCAN's change of stress on a fine one corrects for that, except in magnetic, correlated or nearly gapless insulators. The moduli are Hill's means at 0 K. The DFT code relaxes the crystal and each strained cell's atoms, and gives the stresses. Our own scripts combine them and fit the constants."}, "notes": ["The DFT code strained the relaxed crystal in HSE06+D3. Its stresses are corrected for a coarse k-mesh by runs of r²SCAN+rVV10."], "structure": {"cell": {"a": 3.558, "c": 4.749}, "sites": [["Ca", "1a", 0, 0, 0], ["O", "2d", "1/3", "2/3", 0.24], ["H", "2d", "1/3", "2/3", 0.4418]], "relaxed_in": "HSE06+D3", "starting_structure": "a measured one from the Crystallography Open Database"}, "values": {"bulk_modulus_in_HSE06+D3_in_GPa": 42, "shear_modulus_in_HSE06+D3_in_GPa": 25, "Young's_modulus_in_HSE06+D3_in_GPa": 62}, "notes_on_the_results": {"notes": ["Elastic constants in GPa (atoms relaxed under strains of about 1%, x along a and y in the plane of a and b): C₁₁ = 113, C₁₂ = 36.1, C₁₃ = 14.4, C₃₃ = 54.6, C₄₄ = 14.2, C₁₄ = −0.7.", "A polycrystal, by Hill's mean: bulk modulus 42.1 GPa, shear modulus 24.9 GPa, Young's modulus 62.3 GPa, Poisson's ratio 0.25.", "Held at the hybrid's lattice and not its own, and with its atoms relaxed, r²SCAN+rVV10 gives a bulk modulus of 45.2 GPa and a shear modulus of 25.8 GPa."]}, "run_times": {"this_calculation": ["r²SCAN+rVV10 relaxation in a fixed cell for the elastic constants, 3 runs (5 atoms, 384 k-points): from 15 s (4 steps) to 30 s (5 steps) on 4 vCPUs (AMD EPYC), summing to 75 s.", "r²SCAN+rVV10 relaxation in a fixed cell for the elastic constants, 2 runs (5 atoms, 384 k-points, 5 steps): 9 s each on 16 vCPUs (AMD EPYC).", "HSE06+D3 relaxation in a fixed cell for the elastic constants, 4 runs (5 atoms, 72 k-points): from 4 s (1 step) to 17 s (2 steps) on 16 vCPUs (AMD EPYC), summing to 38 s.", "r²SCAN+rVV10 single point for the elastic constants, 8 runs (5 atoms): from 3 s (72 k-points) to 6 s (384 k-points) on 4 vCPUs (AMD EPYC), summing to 34 s.", "Together these used 22 vCPU-minutes."]}}